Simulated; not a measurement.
{"formula": "TaRhAu", "space_group": "Imm2", "property": "optical response and colour of a metal", "method": {"name": "r²SCAN", "program": "dft", "known_error": "In our tests on 21 metals, its reflectance near 633 nm missed the measured one by 4 percentage points in the median, but by 19 to 28 in copper, TiN and AuAl₂, and in an earlier test by 38 in VN."}, "notes": ["The spectrum is that of independent particles, without local fields or spin–orbit coupling. The free electrons' damping isn't calculated, but taken as 0.1 eV. The transitions between bands are smeared by 0.1 eV, and their lifetimes, which would smooth peaks and dips, are left out.", "A reflectance is a flat surface's at normal incidence, and the colour is that of its mirror reflection in daylight. They and ε are means over polarisations. The film is free-standing and has that mean ε, and the sunlight is AM1.5G. The sphere is far smaller than the wavelength, and a value for a range is a mean over photon energy. The dip is the lowest clear local minimum from 390 to 750 nm, and its place is only rough.", "r²SCAN puts the filled d bands of Au too high, so any transitions from them begin too low, in a true metal by some tenths of an eV.", "The lowest plasmon is taken as the first energy at which ε₁ rises through zero with an ε₂ under 2, or under 5 if that zero is sharp. The strongest peak of energy loss can lie far higher. Over 8 eV ε₁ often grazes zero, so the plasmon can be many eV wide, and another zero could have counted. Its energy hasn't been tested against measurement."], "values": {"unscreened_plasma_energy_of_free_electrons_eV": 3.48, "least_unscreened_plasma_energy_over_polarisations_eV": 2.57, "polarisation_of_plasmon_and_onset": "along b", "lowest_plasmon_eV": 12.64, "interband_onset_eV": null, "reflectance_percent": {"450 nm": 54, "550 nm": 52, "633 nm": 46, "650 nm": 45}, "permittivity_at_633_nm": {"ε1": 21, "ε2": 13}, "dip_in_reflectance": {"wavelength_nm": 720, "reflectance_percent": 43}, "interband_ε2": {"0.5 eV": 18, "0.75 eV": 23, "1 eV": 27, "1.25 eV": 15, "1.5 eV": 15, "2 eV": 14, "3 eV": 26, "5 eV": 13}, "colour_CIELAB": {"L*": 77, "a*": -4, "b*": -4, "C*": 6}, "sunlight_absorbed_by_an_opaque_piece_percent": 50, "daylight_through_a_10_nm_film_percent": 18, "width_of_hyperbolic_range_eV": 0.0, "absorption_of_a_small_sphere_in_water_um2_per_um3": {"400 to 700 nm": 6.3, "700 to 1350 nm": 4.5}, "mean_interband_ε2_from_800_to_2500_nm": 20}, "structure": {"cell": {"a": 3.147, "b": 3.586, "c": 8.61}, "sites": [["Ta", "2a", 0, 0, 0], ["Rh", "2a", 0, 0, 0.354], ["Au", "2a", 0, 0, 0.676]], "relaxed_in": "r²SCAN", "starting_structure": "a calculated one from the Alexandria database"}, "ground_state": {"method": "r²SCAN", "program": "dft", "energy_above_hull_meV_per_atom": 0, "magnetic_order": "none"}, "notes_on_the_results": {"notes": ["The free electrons' plasma energy is 3.48 eV (3.2 along a, 4.4 along b and 2.6 along c). The plasmon is given for light polarised along b, where the crystal conducts best. That polarisation's ε₁ first rises through zero at 0.75 eV, but with an ε₂ of 28 that is too damped to count as a plasmon. The lowest zero that is sharp, or has little loss, is the plasmon at 12.64 eV.", "Up to 8 eV, the mean ε₂ of the transitions between bands has local peaks of 29 at 0.9 eV and 31 at 2.6 eV. For light polarised along b, the ε₂ of the transitions between bands is already over 1 at 0.3 eV, the lowest energy that is looked at, so no onset is given. A clear window, in which it stays under 1 just above the plasmon, is looked for only where the plasmon lies under 5 eV.", "At 633 nm, depending on the polarisation, it reflects 46% along a, 41% along b and 49% along c, a contrast of 8 points.", "Between 0.5 and 5 eV, a small sphere of it in water absorbs with its most prominent peak at 1.24 eV, where its cross-section for each volume is 5.4 μm² per μm³ and ε is 1.1 + 16i for the polarisation that absorbs most. By 5 eV that cross-section has risen further, to 41. The sphere's plasmon needs ε₁ near −3.5 and a small ε₂.", "From 3.53 eV to 3.98 eV, ε₁ is negative for one polarisation and positive for another, and that is the widest of several such stretches. But to count as hyperbolic it has to be larger in size than ε₂ in both, and no such range is 0.05 eV wide. Within that stretch it comes nearest at 3.76 eV, where ε is −6.2 + 26i along a, 2.9 + 22i along b and 1.3 + 22i along c."]}, "run_times": {"this_property": ["r²SCAN single point with independent-particle optics (3 atoms, 1,176 k-points, 26 empty bands): 4.3 min on 4 vCPUs (AMD EPYC)."]}}